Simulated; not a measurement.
{"formula": "Zn4P6N12Te", "space_group": "I-43m", "property": "second-order optical susceptibility", "method": {"name": "r²SCAN perturbation theory to third order, for the electrons at low frequency with the ions held", "program": "The DFT code, with our own scripts for the figures over directions", "known_error": "In our tests on 17 crystals with gaps over 1.5 eV in r²SCAN, a main entry was typically 15% from the one measured with infrared light and at worst 3 times it, in NaNO₂, and small entries were far rougher."}, "notes": ["The response has local fields but no excitons, and keeps r²SCAN's own gap, which is about 5.0 eV on its k-mesh, though a mesh can miss the band edges.", "d is half of χ⁽²⁾, in Voigt's notation with x, y and z along a, b and c. Symmetry, and Kleinman's at low frequency, gives the entries that aren't listed, and all change sign in the inverted crystal.", "A powder's d is Kurtz and Perry's root mean square over orientations, which ignores phase matching. The largest d is a size, without its sign.", "A direction in square brackets is a lattice vector's.", "The values leave out spin–orbit coupling.", "The remaining notes are on the crystal's structure and ground state.", "The gap in r²SCAN is typically 20 to 30% too narrow, by our tests.", "With spin–orbit coupling a gap in r²SCAN is usually too narrow, so it needn't be nearer the real one than the gap without."], "values": {"powder_d_pm_per_V": 2.65, "largest_d_with_pump_and_harmonic_polarised_alike_pm_per_V": 3.62, "light_polarised_for_that_d": "along [111]", "d_pm_per_V": {"d14": 3.13}, "refractive_index": 2.106, "miller_ratio_pm_per_V": 0.065}, "structure": {"cell": {"a": 8.3}, "sites": [["Zn", "8c", 0.1804, 0.1804, 0.1804], ["P", "12d", 0.25, 0.5, 0], ["N", "24g", 0.1423, 0.1423, 0.4172], ["Te", "2a", 0, 0, 0]], "relaxed_in": "r²SCAN", "starting_structure": "a guess, made by putting other elements into another crystal's structure, and relaxing or resizing it with learned potentials"}, "ground_state": {"method": "r²SCAN", "program": "dft", "energy_above_hull_meV_per_atom": 0, "magnetic_order": "none"}, "notes_on_the_results": {"notes": ["Miller's ratio is the powder's d over the cube of the mean linear susceptibility. The run bounds its own numerical error at 0.01 pm/V in an entry of d."]}, "run_times": {"this_property": ["r²SCAN DFPT Raman tensors and χ⁽²⁾ with their ground state (23 atoms, 3×3×3 k-mesh, further k-points of its own for the field's response): 57 s on 16 vCPUs (Intel Xeon)."]}}